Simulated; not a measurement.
{"formula": "Cu2TiSe3", "space_group": "C2/m", "property": "dielectric response", "method": {"name": "r²SCAN perturbation theory, at 0 K", "program": "dft"}, "notes": ["In our tests on crystals that have gaps under 1.5 eV and no Pb or Bi, the electronic permittivity was up to 40% off.", "Our six compounds of Cu had electronic permittivities 15 to 38% too high.", "The indices and the reflectance, at normal incidence, hold well below the gap and above the vibrations, and the polarisability is by Clausius and Mossotti's relation. A single permittivity is a mean over directions, and the single index and the reflectance follow from the mean electronic permittivity. The principal indices are listed lowest first, and the birefringence is their spread.", "Tensors have x along a and y in the plane of a and b, and a Born tensor is that of the atom at its site's listed position, with a row for each direction of the field. An element's sites are numbered in the structure's order.", "The listed frequencies are harmonic, at Γ and transverse, with each degenerate set given once. Stability away from Γ wasn't calculated.", "The remaining notes are on the crystal's structure and ground state.", "r²SCAN puts Cu's and Ag's filled d levels too high, so such a compound's gap is typically 0.6 to 1.1 eV too narrow, and can close."], "caution": "Some of these results are doubtful; see the notes after them.", "values": {"static_permittivity": 22.4, "electronic_permittivity": 15.1, "ionic_permittivity": 7.31, "refractive_index": 3.89, "principal_refractive_indices": [3.35, 3.879, 4.369], "birefringence": 1.02, "reflectance_below_the_gap": 0.349, "electronic_polarisability_Å3_per_formula_unit": 23.1, "static_permittivity_tensor": [[15.6, 0, 2.2], [0, 37.3, 0], [2.2, 0, 14.4]], "electronic_permittivity_tensor": [[13.5, 0, 1.9], [0, 19.1, 0], [1.9, 0, 12.7]], "born_charges_e": [{"site": "Cu1", "mean": 0.31, "tensor": [[0.61, 0, 0.21], [0, -0.01, 0], [0.04, 0, 0.34]]}, {"site": "Cu2", "mean": 0.81, "tensor": [[0.51, 0, -0.12], [0, 1.12, 0], [0.05, 0, 0.8]]}, {"site": "Ti", "mean": 3.98, "tensor": [[2.86, 0, 0.16], [0, 6.33, 0], [0.32, 0, 2.76]]}, {"site": "Se1", "mean": -1.82, "tensor": [[-1.06, 0, -0.85], [0, -3.38, 0], [-0.31, 0, -1.02]]}, {"site": "Se2", "mean": -2.38, "tensor": [[-1.74, 0, 0.13], [0, -3.54, 0], [-0.32, 0, -1.85]]}, {"site": "Se3", "mean": -0.91, "tensor": [[-1.18, 0, 0.47], [0, -0.52, 0], [0.23, 0, -1.03]]}], "infrared_active_frequencies_cm-1": [54, 67, 96, 116, 124, 133, 158, 181, 193, 198, 205, 213, 216, 266, 319], "permittivity_that_each_adds": [0.59, 0.05, 0.01, 0.06, 2.36, 0.07, 0.01, 0.18, 0.03, 2.59, 0.09, 0.52, 0.08, 0.45, 0.22], "other_optical_frequencies_cm-1": [49, 69, 86, 97, 118, 126, 139, 144, 162, 171, 182, 196, 200, 209, 211, 231, 278, 300], "highest_polar_longitudinal_frequency_cm-1": 328}, "structure": {"cell": {"a": 18.724, "b": 3.758, "c": 6.691, "beta": 95.09}, "sites": [["Cu", "4i", 0.0418, 0, 0.1635], ["Cu", "4i", 0.2898, 0, 0.5626], ["Ti", "4i", 0.3532, 0, 0.9427], ["Se", "4i", 0.0901, 0, 0.8431], ["Se", "4i", 0.2448, 0, 0.2107], ["Se", "4i", 0.4172, 0, 0.6409]], "relaxed_in": "r²SCAN", "starting_structure": "a calculated one, made by putting other elements into a structure from the Materials Project or the Crystallography Open Database and relaxing it with the learned potential PET-OMat"}, "ground_state": {"method": "r²SCAN", "program": "dft", "energy_above_hull_meV_per_atom": 0, "magnetic_order": "none"}, "notes_on_the_results": {"notes": ["The k-mesh may be coarse for the vibrations. It wasn't refined further, since a small error in their forces would change the static permittivity by under 4%.", "The least direct gap is only 0.47 eV in r²SCAN, whose gaps are usually too narrow, so the electronic permittivity and the figures that grow with it may be too large. In our tests r²SCAN's ε∞ was 7% above measurement in GaAs, but 29% in Cu₂O, whose band edge has d states.", "Of the 7.31 that the ions add to the mean permittivity, 2.59 comes from the vibration at 198 cm⁻¹ (kinetic energy 53% Ti and 38% Se), 2.36 from that at 124 cm⁻¹ (72% Se and 22% Cu) and 0.59 from that at 54 cm⁻¹ (69% Cu and 28% Se). The polar vibrations' mean frequency, weighted by what each adds and taken over inverse squares, is 124 cm⁻¹.", "The lowest optical vibration's kinetic energy is 51% Se, 36% Cu and 12% Ti, and the highest one's 71% Ti and 24% Se.", "The structure's symmetry forbids piezoelectricity."], "on_the_method": {"known_error": "In our tests against measurements, in r²SCAN, electronic permittivities over 5, in transition metals' compounds, were typically 16% too high (12 crystals), and static ones from 20 to 40 were 16% off (20, mostly measured at room temperature)."}}, "run_times": {"this_property": ["r²SCAN DFPT Γ-point phonons, permittivity and Born charges with their ground state (12 atoms, 160 k-points, 270-point k-mesh for the density and further k-points of its own for the field's response): 7.8 min on 16 vCPUs (Intel Xeon)."]}}